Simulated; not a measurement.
{"formula": "MgMoTeO6", "space_group": "P2_12_12", "property": "point defect", "of": {"defect": "Mg vacancy"}, "method": {"name": "r²SCAN+rVV10 supercell at one k-point, searched from several starting structures in PBEsol, corrected for its size, and set against HSE06's band edges", "program": "VASP 6.6.1, with our DFT code for the band edges and the permittivity, and pydefect 0.10.1 for the correction", "known_error": "This sort of defect wasn't checked systematically, but donors' levels deeper than 0.1 eV were 0.4 eV from measured ones on average, and anion vacancies' 0.6 eV; formation energies were 0.5 eV off for Schottky and Frenkel pairs, nearly all in halides, and a like calculation of neutral oxygen vacancies was 0.8 eV off."}, "notes": ["Charges from +4 to −2 were calculated, in a supercell of 72 atoms whose images lie 10.3 Å apart. There, at one mean-value k-point, away from Γ, VASP relaxed 43 defect structures with PBEsol, and then, with r²SCAN+rVV10, the best at each charge that the defect held. A relaxation stops, often at its first step in the second functional, once it is predicted to gain under 4 meV more in the first or 8 meV in the second, and that gain is counted. One that runs out of steps may have up to 50 meV left. The size correction (after Kumagai and Oba) uses a static permittivity of 6 to 21 by axis.", "Each charge's spin was chosen at a k-point that splits degenerate levels, and in PBEsol unless another came close there, so a higher one may be the true one. Only the nearest neighbours are listed, so longer bonds may be left out.", "The remaining notes are on the crystal's structure and ground state.", "In a wide-gap oxide of Ti, V, Nb, Ta, Mo or W, the gap in r²SCAN+rVV10 is typically 0 to 15% below the measured edge of absorption, by our tests."], "caution": "Some of these results are doubtful; see the notes after them.", "values": {"stable_charges": null, "transition_levels": null, "formation_energy_with_fermi_level_at_valence_band_top_eV": null, "formation_energy_with_fermi_level_in_mid_gap_eV": null}, "structure": {"cell": {"a": 5.02, "b": 5.255, "c": 8.816}, "sites": [["Mg", "2a", 0, 0, 0.0317], ["Mo", "2b", 0, 0.5, 0.6889], ["Te", "2b", 0, 0.5, 0.2465], ["O", "4c", 0.1492, 0.2831, 0.5721], ["O", "4c", 0.2233, 0.671, 0.1065], ["O", "4c", 0.2346, 0.1733, 0.2068]], "relaxed_in": "r²SCAN+rVV10", "starting_structure": "a measured one from the Crystallography Open Database"}, "ground_state": {"method": "r²SCAN+rVV10", "program": "our DFT code", "energy_above_hull_meV_per_atom": 11, "magnetic_order": "none"}, "notes_on_the_results": {"notes": ["The band edges are HSE06's, by our DFT code, 4.2 eV apart. Aligned by the mean electrostatic potential, HSE06's valence-band top lies 0.55 eV below r²SCAN+rVV10's, and its conduction-band bottom 0.33 eV above r²SCAN+rVV10's, whose gap is 3.31 eV with the supercell's settings. These values leave out spin–orbit coupling, which narrows the ground state's gap by 0.03 eV. Unless it is said below, a deep level stays put while those edges move, so its depth changes by that edge's shift.", "The defect's levels aren't settled, since at a charge of +2 the whole cell rearranged. Started from the same rearrangement, the perfect supercell gains nothing that matters in PBEsol, so the rearrangement is the defect's own, and reaches too far for this cell.", "The study goes on without counting those runs of the defect, so none of the numbers below is settled. As the Fermi level rises through the gap, the defect's charge goes from +3 to +2, then 0, then −2. (+3/+2) lies 0.35 eV above the valence-band top and 3.84 eV below the conduction-band bottom. (+2/0) isn't settled: at a charge of +1, a further electron may well be held like the one before it, but this method can't show by how much. Whatever that state's energy, the charges +2 and 0 cross 0.88 eV above the valence-band top and 3.31 eV below the conduction-band bottom. The charge of 0 may not be stable at all, since the state at a charge of +1 may lie lower. (0/−2) lies 1.37 eV above the valence-band top and 2.83 eV below the conduction-band bottom. It takes more than one electron at once (negative U), and there the charge −1 lies 0.19 eV higher with its hole self-trapped (and its self-interaction taken out).", "At a charge of −2, its 6 nearest O (at first 2.05 to 2.16 Å away) move by up to 0.3 Å outwards. At a charge of 0, its 6 nearest O (at first 2.05 to 2.16 Å away) move by up to 0.3 Å outwards and 0.1 Å inwards. At a charge of +2, with two unpaired electrons and 88% of the atoms' spin on two O, one O atom nearby moves 2.5 Å towards the site, and then has 1 Mo at 1.78 Å, while one other O atom moves 2.2 Å towards the site, and two O have formed a bond of 1.24 Å. At a charge of +3, with one unpaired electron and 71% of the atoms' spin on two O, one O atom nearby moves 2.2 Å towards the site, and then has 1 Mo at 1.81 Å and 1 Te at 2.08 Å, while one other O atom moves 2.0 Å towards the site, and 3 atoms have between them formed 2 O–O bonds of 1.37 Å.", "Formation energy, not settled: 1.93 eV with the Fermi level in mid-gap (1.27 eV at the valence-band top and −2.26 eV at the conduction-band bottom), under the conditions of growth that favour the defect most, with a chemical potential, counted from the element at 0 K, of −5.66 eV for Mg, in equilibrium with O₂ gas at 1000 K and 1 bar, solid MoTe₂O₇ from the Materials Project, solid TeO₂ from the Materials Project and solid MgMoO₄ (structure by analogy). Under the conditions that favour it least, it costs 0.66 eV more. Where the energy is below zero, the defect would form until it had moved the Fermi level. These energies put the crystal 11 meV per atom above its competing phases of other formulas, which is within the functional's error, so it is taken as level with them, which narrows the chemical potentials' range or fixes them.", "At a charge of −1 the defect can capture an electron from the conduction-band bottom, which frees 3.01 eV. Its luminescence isn't settled, since its levels aren't, so these numbers are only for information. The atoms then move, by 2.3 amu^½ Å in mass-weighted distance, and give 0.78 eV to phonons, so the emission peaks at 2.23 eV. Of that relaxation, 0.32 eV is the correction for the cell's size, mostly for the ions' polarisation beyond it. The motion and its forces are only those within the cell. By the forces that set off that motion, the phonons' mean energy is 74 meV, and so the Huang–Rhys factor is 11. That makes the band 0.57 eV wide at half its height in the cold, and 0.60 eV at 300 K. The two states' parabolas cross 1.6 eV up, which is the classical barrier to capture without light. Any error in HSE06's gap passes into these energies. This capture is at the level (−1/−2), 1.18 eV above the valence-band top and 3.01 eV below the conduction-band bottom. That isn't among the levels above, since the state at a charge of −1 misses being stable by 0.19 eV where it comes nearest. In that state the hole traps itself. 26% of its orbital is on one Te, with 40% in all on four O nearby. The Te's 4 bonds to O, of 1.86 to 2.23 Å, shorten by between 0.02 and 0.12 Å. Farther out, two O at 2.79 to 2.88 Å move most, by 0.15 to 0.20 Å.", "At a charge of +4 and +2 at least one starting structure didn't settle, or rearranged the whole cell, and is left out. At a charge of 0 or above, the vacancy's holes can bond the anions around it in many ways. So further starting structures brought those anions together, or moved one towards the empty site. The most promising new structures, if any, were also relaxed in r²SCAN+rVV10, and count where it finds them clearly lower. A still lower one isn't ruled out.", "These further numbers aren't settled. Another state at a charge of +2 isn't counted, since the whole cell rearranged. A state at a charge of +1 isn't counted, since this method can't put a further, loosely held hole on the same footing as the trapped first one. If they are counted, then by r²SCAN+rVV10's own states, at +4, +3, +2, +1, 0, −1 and −2, without the trapped one, (+2/0) lies 1.27 eV above the valence-band top, and the metastable (+2/+1) lies 1.63 eV above the valence-band top."]}, "run_times": {"this_property": ["Our DFT code, r²SCAN single point, 2 runs (18 atoms): 19 s (48 k-points) and 27 s (150 k-points) on 4 vCPUs (AMD EPYC).", "Our DFT code, r²SCAN single point with band energies (18 atoms, 48 k-points, bands at 72 k-points): 12 s on 16 vCPUs (AMD EPYC).", "Our DFT code, r²SCAN single point with band energies, 3 runs (18 atoms): from 19 s (48 k-points, bands at 27 k-points) to 22 s (72 k-points, bands at 4 k-points) on 4 vCPUs (AMD EPYC), summing to 63 s.", "Our DFT code, HSE06 single point with band energies (18 atoms, 24 k-points, bands at 6 k-points): 81 s on 16 vCPUs (AMD EPYC).", "Our DFT code, r²SCAN DFPT Γ-point phonons, permittivity and Born charges with their ground state (18 atoms, 48 k-points, further k-points of its own for the field's response): 58 s on 16 vCPUs (AMD EPYC).", "pydefect, finite-size charge corrections, 49 runs: 2 to 5 s each on 4 vCPUs, summing to 1.9 min.", "Its runs, timed or not, include those on the perfect crystal, and any on an element, but not those behind its hull of competing phases."]}}